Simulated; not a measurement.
{"formula": "RbTmS2", "space_group": "R-3m", "property": "band gap under pressure", "method": {"name": "r²SCAN+rVV10, from cells of slightly less and more volume with the shape and atoms relaxed, at 0 K", "program": "our DFT code", "known_error": "In our tests of r²SCAN on nine mostly stiff crystals without moments, the gap's dE/d ln V was on average 1.0 eV from the measured one and its dE/dP 7 meV per GPa, though a soft crystal's error per GPa can be many times that; none of those tests used our PAW files with 4f in the core."}, "notes": ["With 4f held in the core, the band edges are those of the other electrons, and the real crystal may have a 4f level between them.", "The remaining notes are on the crystal's structure and ground state.", "Tm is calculated as trivalent, with its 4f electrons held in the core, so their moment and levels are left out. Its PAW file is pslibrary's, regenerated with an added f projector that was set by agreement with VASP.", "Tm's empty 4f level may really lie below the conduction band, and narrow the gap.", "The gap in r²SCAN+rVV10 is usually too narrow, unless a real 4f level lies inside it."], "caution": "Some of these results are doubtful; see the notes after them.", "structure": {"cell": {"a": 3.978, "c": 22.794}, "sites": [["Rb", "3a", 0, 0, 0], ["Tm", "3b", 0, 0, 0.5], ["S", "6c", 0, 0, 0.2304]], "relaxed_in": "r²SCAN+rVV10", "starting_structure": "a measured one from the Crystallography Open Database"}, "values": {"gap_slope_with_pressure_meV_per_GPa": -46.5, "gap_slope_with_log_volume_eV": 2.39, "least_direct_gap_slope_with_log_volume_eV": null, "hydrostatic_bulk_modulus_GPa": 51.4}, "ground_state": {"method": "r²SCAN+rVV10", "program": "our DFT code", "energy_above_hull_meV_per_atom": 0, "band_gap_eV": 2.65, "magnetic_order_without_4f_moments": "none"}, "notes_on_the_results": {"notes": ["With 2% less and more volume (steps of 0.02 in ln V), and the shape and atoms relaxed, the pressure changes by +1.08 and −0.98 GPa, which is a bulk modulus of 51.4 GPa. Each 1% of volume changes a by 0.33% and c by 0.34%.", "The r²SCAN+rVV10 gap changes by −49 meV when squeezed and by +47 meV when stretched, so dE/d ln V is 2.39 eV and dE/dP is −46.5 meV per GPa.", "The least direct gap changes by −48 meV when squeezed and by +31 meV when stretched. Those make no single slope. The squeezed side alone gives a dE/d ln V of 2.40 eV and the stretched side 1.56, and neither counts as a result."]}, "run_times": {"this_property": ["Our DFT code, r²SCAN+rVV10 relaxation in a fixed cell, 5 runs (4 atoms, 400 k-points): from 12 s (1 step) to 14 s (3 steps) on 4 vCPUs (AMD EPYC), summing to 65 s.", "Our DFT code, r²SCAN+rVV10 single point with band energies, 3 runs (4 atoms, 100 k-points): from 7 s (bands at 46 k-points) to 9 s (bands at 39 k-points) on 4 vCPUs (AMD EPYC), summing to 23 s.", "Together these used 5.9 vCPU-minutes."]}}